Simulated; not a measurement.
{"formula": "Cs4K3BaCl8", "space_group": "R-3m", "property": "relaxed structure and formation energy", "method": {"name": "r²SCAN+rVV10", "program": "dft"}, "notes": ["A learned potential took the relaxation's first steps, and DFT finished it. No distortion of lower symmetry was looked for, except any that an order of spins or orbitals brings, so the crystal may be unstable against one.", "The hull is built from a list of measured and predicted phases of these elements, in the same method. Most of those were relaxed by a learned potential and then loosely by DFT, which in a few left the potential's cell as it was.", "The states at the Fermi level are averaged over about 0.1 eV.", "A label such as Cs1 counts that element's sites, in the structure's order.", "The formation energy is relative to bcc Cs, bcc K, bcc Ba and Cl₂ molecules.", "Our list of phases has no other structure of this formula, so none was compared."], "values": {"formation_energy_eV_per_atom": -2.244, "energy_above_hull_meV_per_atom": 68, "cohesive_energy_eV_per_atom": 3.41, "band_gap_eV": 0.0, "states_at_fermi_level_per_eV_per_atom": 0.33, "unenhanced_sommerfeld_coefficient_mJ_per_K2_per_mol_of_atoms": 0.77, "density_g_per_cm3": 3.1, "volume_Å3_per_atom": 35.84, "magnetic_order": "none", "dimensions_of_bonding": 3, "is_polar": false, "nearest_neighbours_Å": {"Ba–Cl": 3.11, "K–Cl": 3.14, "Cs–Cl": 3.46}, "neighbours": {"Cs1": "6 Cl at 3.50 Å [CsCl₆ octahedron, angles 83 to 97°]", "Cs2": "6 Cl (2 at 3.46 and 4 at 3.48 Å) [CsCl₆ octahedron, angles 82 to 98°]", "K": "6 Cl (4 at 3.14 and 2 at 3.15 Å) [KCl₆ octahedron, angles 85 to 95°]", "Ba": "6 Cl at 3.11 Å [BaCl₆ octahedron, angles 86 to 94°]", "Cl1": "3 K at 3.15 Å and 3 Cs at 3.46 Å", "Cl2": "1 Ba at 3.11 Å, 2 K at 3.14 Å and 3 Cs (2 at 3.48 and 1 at 3.50 Å)"}, "lowest_mixture_of_other_formulas": [{"formula": "CsCl", "space_group": "Pm-3m", "share_of_atoms": 0.5, "formation_energy_eV_per_atom": -2.341, "structure_is_from": "the Materials Project"}, {"formula": "KCl", "space_group": "Fm-3m", "share_of_atoms": 0.375, "formation_energy_eV_per_atom": -2.288, "structure_is_from": "the Materials Project"}, {"formula": "BaCl2", "space_group": "Pnma", "share_of_atoms": 0.094, "formation_energy_eV_per_atom": -3.03, "structure_is_from": "the Materials Project"}, {"formula": "Ba", "share_of_atoms": 0.031}], "energy_above_that_mixture_meV_per_atom": 68}, "structure": {"cell": {"a": 9.211, "c": 23.414}, "sites": [["Cs", "3a", 0, 0, 0], ["Cs", "9e", 0.5, 0, 0], ["K", "9d", 0.5, 0, 0.5], ["Ba", "3b", 0, 0, 0.5], ["Cl", "6c", 0, 0, 0.2388], ["Cl", "18h", 0.1655, 0.8345, 0.5706]], "relaxed_in": "r²SCAN+rVV10", "before_relaxation": {"source": "a calculated one from the Alexandria database", "space_group": "R-3m", "cell": {"a": 9.592, "c": 23.608}, "sites": [["Cs", "3a", 0, 0, 0], ["Cs", "9e", 0.5, 0, 0], ["K", "9d", 0.5, 0, 0.5], ["Ba", "3b", 0, 0, 0.5], ["Cl", "6c", 0, 0, 0.2404], ["Cl", "18h", 0.1661, 0.8339, 0.5697]]}}, "notes_on_the_results": {"notes": ["No moments survive from a start with parallel spins. The first, coarse run had moments, which died in the relaxation.", "Its Fermi level lies about 0.5 eV above a gap of about 5.3 eV, with 1 electron between them for every 16 atoms."], "on_the_method": {"known_error": "On compounds with a large volume per atom in our tests, it missed measured formation enthalpies by 0.06 eV per atom and volumes by 1.7% on average. Its competing phases and elements may have used any of our builds. Put on one zero, their energies agreed within 0.13 meV per atom in nine of ten, but about one magnetic run in fifty ended in another state."}}, "run_times": {"relaxation_and_ground_state": ["The learned potential PET-MAD, first guess at the structure, which DFT may not use (16 atoms): 12 s on 4 vCPUs (AMD EPYC).", "r²SCAN+rVV10 single point, 2 runs (16 atoms): 16 s (50 k-points, light settings) and 20 s (16 k-points, spin-polarised) on 4 vCPUs (Intel Xeon).", "r²SCAN+rVV10 single point (16 atoms, 50 k-points, spin-polarised, light settings): 4 s on 16 vCPUs (AMD EPYC).", "r²SCAN+rVV10 relaxation, 3 runs (16 atoms): from 15 s (432 k-points, 5 steps) to 23 s (4×4×4 k-mesh, spin-polarised, 6 steps) on 16 vCPUs, summing to 60 s.", "r²SCAN+rVV10 single point with band energies (16 atoms, 108 k-points, bands at 60 k-points): 8 s on 16 vCPUs (AMD EPYC).", "Together these used 22 vCPU-minutes."]}}